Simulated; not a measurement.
{"material": "amorphous Sc₀.₈Ho₀.₂O₁.₀₉N₀.₂₇ on monolayer WSe₂", "family": "amorphous insulators on monolayer channels", "design": {"channel": "WSe2", "host": "Sc", "guest": "Ho", "share": 0.2, "nitrogen": 0.2}, "what": "one periodic stack of amorphous Sc₀.₈Ho₀.₂O₁.₀₉N₀.₂₇ and monolayer WSe₂, with two interfaces", "formula": "Ho11Sc43W12H8N16O61Se24", "method": "A stack is periodic, with one perfect trigonal prismatic sheet of 12 formula units between the two faces of a film of the insulator. The film was melted and quenched alone by the learned potential PET-MAD, with every mass set to 25 u, and four hydrogens on each face, which extra anions balance (two H₂O in an oxide). Restraints kept it within 21 Å, the anions apart, and each hydrogen on an anion near its face. That potential, with D3's dispersion, laid the sheet on the film and set the stack's height. Then r²SCAN+rVV10 relaxed its atoms for up to about eight steps at Γ, and r²SCAN at one other k-point lined up the sheet and the film's middle by the potentials at their atoms. The insulator's edges are medians over 6 cells of the glass alone, which PET-MAD quenched and r²SCAN relaxed. They are from PBE0 with 1/ε∞ of exact exchange, in one snapshot of PET-MAD's zero-point and 300 K vibrations. The sheet is cut from the 2H crystal, as r²SCAN+rVV10 relaxes that. Its edges are the free sheet's in HSE06, each moved as spin–orbit coupling moves r²SCAN's. The code is our DFT code, but for the crystal, the spin–orbit shifts and the glass's ε∞, which are VASP's.", "check_against_measurements": {"summary": "This method failed its check, against 20 barriers for holes by photoemission on MoS₂ and WS₂ of one or more layers. A change of insulator was 1.31 eV off (root mean square), where 0.5 was allowed and predicting no change gives 1.28. The values were 1.0 eV off, and the worst, one each of TiO₂ and ZnO, 2.5 eV. Three changes of channel on silica were 0.95 eV off, against 0.57. Six conduction edges by internal photoemission were from 0.4 eV too low to 1.4 eV too high. These figures are from before hydrogen was tethered to the anions in the melt. The channel's gap, which the barrier for electrons subtracts, is unchecked, as are the density, the permittivity and the bonds.", "properties": {}}, "known_limit": "Where our DFT code holds a lanthanide's 4f shell in the core, it uses pslibrary's PAW files with an added f projector. That projector was set by agreement with VASP, so a repeat in VASP isn't wholly independent.", "caveats": ["The barriers rest on the dipoles of the film's faces, which the potential and the assumed amount of hydrogen set, and the standard errors leave that out. The potential feels no long-range field, and nothing keeps a film unpolarised. So a stack's barriers are for the film's middle, between faces whose own can differ by 2 eV. An insulator that is grown on a sheet may meet it quite differently, and its screening of the sheet's gap isn't included.", "A stack has a gap if r²SCAN gives it over 0.3 eV at its one k-point. The others are averaged in, and the mean is unsound if they are the majority.", "The learned potential treated Ho as Y. DFT has Ho with its 4f shell in the core, so the edges leave out any 4f levels.", "By our own rule, a cell is partly crystallised if its cations' strongest Bragg peak is over half a perfect crystal's. Glassy ones have 0.15 to 0.4 of it, and some lie between.", "The hybrid's gaps of these glasses can miss those of real films by about 2 eV either way. Silica's is 9.9 eV against a measured 8.9 (Afanas'ev and Stesmans, 2000).", "The quick quench leaves defects in some films, such as molecules of water, or silicon with under four anions."], "this_stack": {"electron_barrier_ev": 2.423, "hole_barrier_ev": 0.264, "r2scan_gap_at_one_k_point_ev": 1.252}, "mean_of_all_stacks": {"electron_barrier_ev": 2.282, "hole_barrier_ev": 0.401, "percent_with_a_gap": 100.0}, "partly_crystallised": false, "strongest_bragg_peak_of_the_cations": 0.428, "closest_pair_across_without_hydrogen": {"atoms": "Se–O", "angstrom": 3.06}, "hydrogens_on_no_anion": 0, "oxygens_with_two_or_more_hydrogens": 0, "quench_ps": 14.4, "structure_from_learned_potential": {"lattice_angstrom": [[11.424, 0.0, 0.0], [-5.712, 9.894, 0.0], [0.0, 0.0, 24.116]], "sites_fractional": [["W", 0.162, 0.6817, 0.0671], ["Se", 0.8284, 0.3475, 0.9987], ["Se", 0.8295, 0.3476, 0.1361], ["W", 0.326, 0.011, 0.0668], ["Se", 0.9941, 0.6801, 0.9985], ["Se", 0.9962, 0.6806, 0.1369], ["W", 0.1618, 0.1812, 0.0677], ["Se", 0.8282, 0.8464, 0.9989], ["Se", 0.8287, 0.8477, 0.1371], ["W", 0.3309, 0.5132, 0.0685], ["Se", 0.9947, 0.1797, 0.9984], ["Se", 0.9944, 0.1811, 0.136], ["W", 0.4959, 0.8468, 0.0667], ["Se", 0.1641, 0.5124, 0.0008], ["Se", 0.1615, 0.5152, 0.1355], ["W", 0.4937, 0.3479, 0.0684], ["Se", 0.16, 0.0132, 0.9985], ["Se", 0.1614, 0.0136, 0.1359], ["W", 0.6621, 0.6804, 0.0681], ["Se", 0.329, 0.347, 0.9988], ["Se", 0.327, 0.3463, 0.138], ["W", 0.8277, 0.0133, 0.0676], ["Se", 0.4962, 0.6794, 0.9986], ["Se", 0.4962, 0.6815, 0.1365], ["W", 0.6621, 0.1792, 0.0675], ["Se", 0.3285, 0.846, 0.9975], ["Se", 0.3296, 0.8461, 0.1353], ["W", 0.8285, 0.5145, 0.0681], ["Se", 0.4946, 0.1803, 0.9993], ["Se", 0.492, 0.1775, 0.1352], ["W", 0.9945, 0.8466, 0.068], ["Se", 0.6612, 0.5132, 0.9993], ["Se", 0.6616, 0.5138, 0.1371], ["W", 0.9943, 0.3459, 0.0675], ["Se", 0.6621, 0.0137, 0.998], ["Se", 0.661, 0.0127, 0.1363], ["Sc", 0.7539, 0.1041, 0.4439], ["Sc", 0.4893, 0.2684, 0.6635], ["Sc", 0.2039, 0.1448, 0.55], ["Sc", 0.7589, 0.9936, 0.759], ["O", 0.0976, 0.5684, 0.8847], ["O", 0.0948, 0.1787, 0.6149], ["Sc", 0.3781, 0.4766, 0.4789], ["O", 0.4234, 0.3798, 0.4227], ["O", 0.3737, 0.5937, 0.7562], ["Sc", 0.5586, 0.8193, 0.3224], ["Ho", 0.911, 0.5185, 0.6272], ["O", 0.7023, 0.9554, 0.2739], ["Sc", 0.3201, 0.1306, 0.791], ["Sc", 0.3442, 0.4065, 0.7636], ["N", 0.8459, 0.648, 0.5803], ["O", 0.8167, 0.4977, 0.2542], ["Sc", 0.2541, 0.6539, 0.5601], ["Sc", 0.7249, 0.1273, 0.3094], ["O", 0.7633, 0.5773, 0.8565], ["O", 0.7631, 0.5473, 0.3667], ["Sc", 0.1435, 0.9838, 0.2902], ["N", 0.5978, 0.1433, 0.4875], ["O", 0.6529, 0.4365, 0.4768], ["Sc", 0.4291, 0.0775, 0.2513], ["Ho", 0.5824, 0.642, 0.685], ["O", 0.6393, 0.2033, 0.2494], ["Ho", 0.7833, 0.3938, 0.4273], ["O", 0.8675, 0.204, 0.5791], ["O", 0.0713, 0.1829, 0.4985], ["O", 0.196, 0.3888, 0.8239], ["Sc", 0.9599, 0.5704, 0.8324], ["O", 0.9819, 0.7424, 0.8042], ["O", 0.0209, 0.5416, 0.5513], ["O", 0.3456, 0.8451, 0.7069], ["Sc", 0.9038, 0.8207, 0.6301], ["Ho", 0.0433, 0.3617, 0.5284], ["O", 0.6288, 0.3357, 0.7252], ["O", 0.0692, 0.5974, 0.3255], ["Ho", 0.1313, 0.8004, 0.7442], ["N", 0.882, 0.0783, 0.3656], ["N", 0.1767, 0.3469, 0.3614], ["O", 0.8009, 0.4016, 0.8073], ["Sc", 0.5013, 0.0441, 0.396], ["O", 0.3336, 0.1598, 0.2838], ["O", 0.2207, 0.8177, 0.5561], ["O", 0.9277, 0.7907, 0.2986], ["Sc", 0.0533, 0.1736, 0.4125], ["Sc", 0.6576, 0.4991, 0.5568], ["N", 0.2377, 0.5409, 0.4841], ["Ho", 0.2732, 0.9325, 0.6342], ["O", 0.3995, 0.7038, 0.2634], ["Sc", 0.4166, 0.7557, 0.4395], ["O", 0.4301, 0.5869, 0.8721], ["O", 0.0243, 0.9384, 0.561], ["O", 0.124, 0.6096, 0.7783], ["O", 0.6013, 0.5815, 0.7737], ["Sc", 0.317, 0.5081, 0.3071], ["Sc", 0.4634, 0.2568, 0.4757], ["Ho", 0.6047, 0.7764, 0.5483], ["O", 0.249, 0.9093, 0.2476], ["Sc", 0.3375, 0.2646, 0.3533], ["N", 0.7502, 0.8612, 0.8152], ["O", 0.1556, 0.8674, 0.3511], ["O", 0.3037, 0.1325, 0.6169], ["Sc", 0.2559, 0.586, 0.8325], ["O", 0.0064, 0.8346, 0.4395], ["O", 0.2969, 0.0718, 0.4991], ["O", 0.48, 0.9838, 0.3121], ["O", 0.6247, 0.0712, 0.7524], ["O", 0.1799, 0.1691, 0.7658], ["N", 0.4106, 0.3953, 0.6807], ["O", 0.4362, 0.8007, 0.5207], ["Sc", 0.7549, 0.6263, 0.2929], ["N", 0.5002, 0.0182, 0.6043], ["Sc", 0.0447, 0.2482, 0.2945], ["Sc", 0.212, 0.9779, 0.4231], ["O", 0.1552, 0.0937, 0.3747], ["O", 0.6974, 0.2059, 0.3782], ["Sc", 0.9767, 0.7088, 0.3767], ["O", 0.3569, 0.1117, 0.7137], ["Sc", 0.7234, 0.8443, 0.4241], ["Sc", 0.9948, 0.261, 0.6557], ["Sc", 0.7593, 0.2725, 0.7452], ["Sc", 0.1785, 0.13, 0.6806], ["N", 0.3766, 0.3472, 0.5377], ["Sc", 0.5085, 0.8781, 0.6599], ["Sc", 0.4048, 0.9613, 0.5162], ["O", 0.2885, 0.9489, 0.8063], ["O", 0.4662, 0.4641, 0.3196], ["O", 0.9267, 0.1133, 0.7138], ["Sc", 0.055, 0.2441, 0.7789], ["Sc", 0.6662, 0.1771, 0.5709], ["O", 0.1655, 0.4542, 0.6079], ["Ho", 0.0141, 0.7327, 0.5174], ["O", 0.0894, 0.9257, 0.6798], ["Sc", 0.5477, 0.7221, 0.8103], ["O", 0.8032, 0.7264, 0.7012], ["Sc", 0.9081, 0.0361, 0.5549], ["O", 0.7724, 0.8868, 0.6088], ["O", 0.0972, 0.6785, 0.6648], ["O", 0.8633, 0.192, 0.8064], ["N", 0.5618, 0.6619, 0.4589], ["O", 0.3378, 0.6539, 0.3633], ["Sc", 0.8528, 0.9345, 0.3061], ["Ho", 0.2249, 0.586, 0.6935], ["O", 0.41, 0.1579, 0.3984], ["N", 0.5966, 0.9166, 0.3999], ["Ho", 0.1181, 0.5025, 0.405], ["Sc", 0.5892, 0.5517, 0.3926], ["Sc", 0.996, 0.4777, 0.2602], ["Sc", 0.6307, 0.428, 0.7978], ["N", 0.6832, 0.7399, 0.3417], ["N", 0.4071, 0.6859, 0.6264], ["O", 0.8961, 0.2929, 0.2854], ["O", 0.8892, 0.3516, 0.6829], ["O", 0.1523, 0.4337, 0.2567], ["O", 0.9798, 0.5824, 0.4347], ["O", 0.4386, 0.3198, 0.8157], ["N", 0.334, 0.8826, 0.4321], ["Sc", 0.4409, 0.9291, 0.7795], ["Ho", 0.2715, 0.7892, 0.3145], ["Sc", 0.3524, 0.4461, 0.6081], ["Sc", 0.808, 0.7366, 0.7865], ["O", 0.5974, 0.83, 0.7222], ["O", 0.66, 0.3463, 0.6007], ["O", 0.5632, 0.586, 0.5929], ["O", 0.1465, 0.3637, 0.7139], ["N", 0.0278, 0.0709, 0.261], ["O", 0.4208, 0.7899, 0.8298], ["O", 0.9331, 0.3128, 0.4458], ["N", 0.7695, 0.9624, 0.4934], ["H", 0.4213, 0.7133, 0.2242], ["H", 0.0237, 0.0641, 0.2187], ["H", 0.7437, 0.4038, 0.2557], ["H", 0.6938, 0.2326, 0.2162], ["H", 0.0914, 0.541, 0.9229], ["H", 0.7373, 0.6089, 0.8887], ["H", 0.8392, 0.206, 0.843], ["H", 0.416, 0.4982, 0.8798]]}, "structure_after_r2scan": {"lattice_angstrom": [[11.424, 0.0, 0.0], [-5.712, 9.894, 0.0], [0.0, 0.0, 24.116]], "sites_fractional": [["W", 0.2307, 0.7723, 0.0635], ["Se", 0.8968, 0.4385, 0.9954], ["Se", 0.9005, 0.4389, 0.1324], ["W", 0.3984, 0.1065, 0.0629], ["Se", 0.0645, 0.771, 0.9935], ["Se", 0.0645, 0.7728, 0.1331], ["W", 0.2311, 0.2717, 0.063], ["Se", 0.898, 0.9381, 0.9927], ["Se", 0.8971, 0.9383, 0.1309], ["W", 0.3986, 0.6066, 0.0635], ["Se", 0.0665, 0.2734, 0.9929], ["Se", 0.0644, 0.271, 0.1321], ["W", 0.5658, 0.939, 0.0626], ["Se", 0.2337, 0.6072, 0.9942], ["Se", 0.231, 0.6058, 0.1329], ["W", 0.5647, 0.4392, 0.0636], ["Se", 0.2316, 0.1054, 0.9933], ["Se", 0.2304, 0.1047, 0.1322], ["W", 0.7302, 0.7725, 0.0624], ["Se", 0.3983, 0.4393, 0.9945], ["Se", 0.3972, 0.4386, 0.1329], ["W", 0.8992, 0.1062, 0.0618], ["Se", 0.5636, 0.7717, 0.9929], ["Se", 0.5655, 0.7733, 0.1324], ["W", 0.7303, 0.2709, 0.0637], ["Se", 0.3978, 0.9388, 0.9938], ["Se", 0.4, 0.9397, 0.132], ["W", 0.8987, 0.6071, 0.0638], ["Se", 0.5653, 0.2731, 0.9938], ["Se", 0.5639, 0.2732, 0.1325], ["W", 0.0647, 0.9378, 0.0625], ["Se", 0.7314, 0.6058, 0.9945], ["Se", 0.7311, 0.6074, 0.1327], ["W", 0.0667, 0.4389, 0.063], ["Se", 0.7314, 0.1063, 0.9931], ["Se", 0.7334, 0.1039, 0.1317], ["Sc", 0.7349, 0.0818, 0.4472], ["Sc", 0.4674, 0.2446, 0.6637], ["Sc", 0.1866, 0.1233, 0.5513], ["Sc", 0.7455, 0.9699, 0.7564], ["O", 0.07, 0.5178, 0.8864], ["O", 0.0822, 0.1642, 0.6151], ["Sc", 0.3539, 0.4467, 0.4799], ["O", 0.4032, 0.3522, 0.4246], ["O", 0.355, 0.5704, 0.7579], ["Sc", 0.5415, 0.7947, 0.325], ["Ho", 0.8937, 0.4968, 0.6271], ["O", 0.6851, 0.9296, 0.2758], ["Sc", 0.3013, 0.1062, 0.7916], ["Sc", 0.3291, 0.3832, 0.7656], ["N", 0.8283, 0.6255, 0.5804], ["O", 0.797, 0.4771, 0.2534], ["Sc", 0.2335, 0.63, 0.5622], ["Sc", 0.7123, 0.1041, 0.3128], ["O", 0.746, 0.5498, 0.8573], ["O", 0.7483, 0.5225, 0.3684], ["Sc", 0.1256, 0.9583, 0.2915], ["N", 0.58, 0.1225, 0.4895], ["O", 0.6354, 0.4159, 0.4753], ["Sc", 0.411, 0.044, 0.2545], ["Ho", 0.5626, 0.6174, 0.687], ["O", 0.618, 0.168, 0.248], ["Ho", 0.7674, 0.3724, 0.4286], ["O", 0.8505, 0.1817, 0.5792], ["O", 0.0589, 0.166, 0.4995], ["O", 0.1805, 0.3665, 0.8263], ["Sc", 0.9435, 0.5423, 0.8321], ["O", 0.9631, 0.7139, 0.8038], ["O", 0.0037, 0.519, 0.5524], ["O", 0.325, 0.8197, 0.7073], ["Sc", 0.8842, 0.7967, 0.6307], ["Ho", 0.0256, 0.3384, 0.5304], ["O", 0.6079, 0.3126, 0.7259], ["O", 0.0501, 0.5754, 0.3297], ["Ho", 0.1139, 0.7769, 0.7447], ["N", 0.8689, 0.0702, 0.3624], ["N", 0.1588, 0.3268, 0.3632], ["O", 0.7845, 0.3766, 0.8066], ["Sc", 0.4839, 0.0214, 0.3983], ["O", 0.318, 0.1301, 0.2862], ["O", 0.202, 0.7959, 0.5587], ["O", 0.911, 0.7693, 0.2998], ["Sc", 0.035, 0.1531, 0.4136], ["Sc", 0.6373, 0.4774, 0.5565], ["N", 0.2199, 0.5198, 0.486], ["Ho", 0.2543, 0.911, 0.6362], ["O", 0.3824, 0.6821, 0.2659], ["Sc", 0.3957, 0.7298, 0.4427], ["O", 0.4156, 0.5671, 0.8731], ["O", 0.0068, 0.9179, 0.5636], ["O", 0.1104, 0.5908, 0.7793], ["O", 0.5808, 0.5561, 0.7752], ["Sc", 0.2983, 0.4855, 0.3098], ["Sc", 0.4474, 0.2322, 0.4775], ["Ho", 0.5834, 0.7496, 0.5517], ["O", 0.23, 0.8779, 0.2492], ["Sc", 0.3195, 0.2393, 0.3543], ["N", 0.7369, 0.8401, 0.8143], ["O", 0.1391, 0.8454, 0.3531], ["O", 0.2828, 0.1082, 0.619], ["Sc", 0.2418, 0.5646, 0.8325], ["O", 0.9896, 0.8118, 0.4418], ["O", 0.2801, 0.0487, 0.5014], ["O", 0.4602, 0.956, 0.3155], ["O", 0.6064, 0.044, 0.7494], ["O", 0.1678, 0.1544, 0.7658], ["N", 0.3884, 0.3708, 0.6826], ["O", 0.4189, 0.7784, 0.5237], ["Sc", 0.7361, 0.6047, 0.2967], ["N", 0.4815, 0.9968, 0.6063], ["Sc", 0.0247, 0.2278, 0.2961], ["Sc", 0.1946, 0.9559, 0.425], ["O", 0.1358, 0.071, 0.376], ["O", 0.6798, 0.1837, 0.3804], ["Sc", 0.9598, 0.686, 0.379], ["O", 0.3392, 0.0854, 0.7149], ["Sc", 0.7024, 0.8155, 0.4282], ["Sc", 0.9789, 0.242, 0.6567], ["Sc", 0.7366, 0.2473, 0.7434], ["Sc", 0.1549, 0.1043, 0.6817], ["N", 0.3643, 0.3268, 0.5403], ["Sc", 0.4893, 0.8539, 0.6611], ["Sc", 0.3869, 0.9382, 0.5191], ["O", 0.2674, 0.9231, 0.807], ["O", 0.449, 0.4417, 0.3224], ["O", 0.92, 0.0896, 0.7133], ["Sc", 0.0389, 0.224, 0.7802], ["Sc", 0.6497, 0.1573, 0.5734], ["O", 0.1463, 0.4341, 0.6103], ["Ho", 0.9979, 0.7096, 0.5189], ["O", 0.07, 0.9007, 0.6816], ["Sc", 0.532, 0.703, 0.81], ["O", 0.7817, 0.7015, 0.7019], ["Sc", 0.8898, 0.0143, 0.5567], ["O", 0.7531, 0.8655, 0.6101], ["O", 0.0767, 0.6519, 0.6661], ["O", 0.8431, 0.1671, 0.8037], ["N", 0.5424, 0.6338, 0.4633], ["O", 0.3187, 0.6301, 0.3661], ["Sc", 0.8376, 0.9148, 0.3083], ["Ho", 0.2073, 0.5652, 0.6951], ["O", 0.3903, 0.1322, 0.4004], ["N", 0.5803, 0.8932, 0.4027], ["Ho", 0.0985, 0.4795, 0.4078], ["Sc", 0.5724, 0.5224, 0.3977], ["Sc", 0.9773, 0.4587, 0.2638], ["Sc", 0.6127, 0.4033, 0.799], ["N", 0.6685, 0.7177, 0.3459], ["N", 0.391, 0.6607, 0.6281], ["O", 0.8754, 0.2719, 0.2843], ["O", 0.862, 0.3227, 0.68], ["O", 0.133, 0.4173, 0.2577], ["O", 0.9627, 0.56, 0.4373], ["O", 0.4221, 0.2934, 0.8181], ["N", 0.3154, 0.8575, 0.4336], ["Sc", 0.4226, 0.9074, 0.7793], ["Ho", 0.2538, 0.7647, 0.3196], ["Sc", 0.3345, 0.4256, 0.6102], ["Sc", 0.79, 0.7097, 0.7865], ["O", 0.577, 0.8038, 0.7236], ["O", 0.6376, 0.3237, 0.6005], ["O", 0.5479, 0.5644, 0.5968], ["O", 0.1226, 0.3475, 0.7168], ["N", 0.015, 0.0534, 0.2621], ["O", 0.4051, 0.7702, 0.8305], ["O", 0.9178, 0.2926, 0.448], ["N", 0.7543, 0.9414, 0.4946], ["H", 0.4026, 0.6969, 0.2269], ["H", 0.0132, 0.0509, 0.2198], ["H", 0.7252, 0.3827, 0.2547], ["H", 0.6818, 0.2035, 0.2181], ["H", 0.042, 0.4297, 0.9018], ["H", 0.7214, 0.5903, 0.8867], ["H", 0.8125, 0.1758, 0.8397], ["H", 0.4014, 0.4772, 0.8782]]}, "definitions": "The barrier for holes is the channel's valence edge less the insulator's, and that for electrons is the insulator's conduction edge less the channel's. By our own rule, the glass's valence edge passes over one filled level for every 20 anions, which in oxides usually puts it 0.2 to 0.7 eV under the highest, and with nitrogen can put it further. Its conduction edge passes over up to as many empty levels that are spread over fewer than ten atoms.", "run_times": ["r²SCAN and HSE06 on the channel in our DFT code, 2 runs (3 to 12 atoms): 24 to 45 s each on 16 vCPUs (AMD EPYC, Intel Xeon).", "melt, quench and vibrations of the glass with PET-MAD, 6 runs (106 atoms): 2,029 to 2,406 s each on 4 vCPUs (AMD EPYC).", "r²SCAN relaxation of the glass in our DFT code, 6 runs (106 atoms): 216 to 1,196 s each on 16 vCPUs (AMD EPYC, Intel Xeon).", "levels of the glass in our DFT code, once with HSE06 and twice with dielectric-dependent PBE0, 6 runs (106 atoms): 260 to 444 s each on 16 vCPUs (AMD EPYC).", "melt and quench of the film with PET-MAD, 16 runs (139 atoms): 805 to 3,148 s each on 4 vCPUs (AMD EPYC, Intel Xeon).", "relaxation of the sheet on the film with PET-MAD and D3, 16 runs (175 atoms): 411 to 931 s each on 4 vCPUs (AMD EPYC).", "r²SCAN+rVV10 relaxation of the stack in our DFT code, 16 runs (175 atoms): 119 to 485 s each on 16 vCPUs (AMD EPYC, Intel Xeon)."]}